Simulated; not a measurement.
{"formula": "MnAlSi", "space_group": "Pnma", "property": "band gap", "method": {"name": "HSE06, without phonons or spin–orbit coupling, but for the values that name the coupling", "program": "dft", "known_error": "In our tests on eight compounds of Cr, Fe, Co or Ni without moments, HSE06's gap was always wider than the measured one, by 0.5 to 2.3 eV, about as much as it lay above plain r²SCAN's."}, "notes": ["HSE06's band edges were sought on its k-mesh, at points where the ground state's bands lie at or near their edges, and where its own levels pointed to a narrower gap. So a place that symmetry doesn't fix is usually taken from those bands, and is only rough.", "Coordinates of k are in the reciprocal axes of the conventional cell."], "structure": {"cell": {"a": 6.014, "b": 3.022, "c": 7.819}, "sites": [["Mn", "4c", 0.1238, 0.25, 0.2446], ["Al", "4c", 0.1275, 0.25, 0.5877], ["Si", "4c", 0.1246, 0.25, 0.9047]], "relaxed_in": "r²SCAN", "starting_structure": "a calculated one from the Open Quantum Materials Database"}, "values": {"band_gap_eV": 1.93, "gap_type": "indirect", "valence_top_at": "Γ", "conduction_bottom_at": "near k = (0, 0.22, 0)", "least_direct_gap_eV": 2.21, "least_direct_gap_at": "near k = (0.33, 0.22, 0)", "band_gap_with_spin_orbit_eV": 1.93}, "ground_state": {"method": "r²SCAN", "program": "dft", "energy_above_hull_meV_per_atom": 62, "band_gap_eV": 0.82, "magnetic_order": "none"}, "notes_on_the_results": {"notes": ["Spin–orbit coupling doesn't change the gap in r²SCAN on this structure, and so is taken not to change HSE06's.", "The remaining notes are on the crystal's structure and ground state.", "The crystal lies 62 meV per atom above another structure of this formula, one from our own calculations in space group P4/nmm."]}, "run_times": {"this_property": ["HSE06 single point with band energies (12 atoms, 162 k-points, bands at 8 k-points): 74 s on 16 vCPUs (Intel Xeon).", "r²SCAN+SOC single point with band energies (12 atoms, 120 k-points, with a search for the band edges over many further k-points): 7 s on 16 vCPUs (AMD EPYC).", "Together these used 22 vCPU-minutes.", "Of these, the runs added for a study of the band edges with spin–orbit coupling (methods run: r²SCAN+SOC) used 1.9 vCPU-minutes.", "A calculation may also rest on runs that weren't added for it."]}}